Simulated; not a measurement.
{"material": "amorphous SiO₂/largely crystalline HfO₂ with an oxide layer of 75% Ge and 25% Sc", "family": "dipole layers between amorphous silica and largely crystalline hafnia", "design": {"dopant": "Ge", "codopant": "Sc", "share": 25}, "added_cations_1e14_per_cm2": {"Ge": 5.44, "Sc": 1.81}, "method": "Learned potentials made this structure. NEP89 quenched the two films, and PET-MAD relaxed them, and then, with every mass set to 25 u, melted the middle of the stack at 5000 K, held it at 3200 K for 4.5 ps, cooled it to 1400 K in 9 ps and then to 100 K, and relaxed it. r²SCAN at 500 eV (PAW, Γ point, dipole correction) then relaxed it for up to 12 steps, towards 0.12 eV/Å. Atoms tagged 0 stayed where the potentials put them, and those tagged 2 moved as one body. The undoped stacks' and crystalline oxides' values were calculated beforehand in the DFT code, with the same PAW files. A threshold shift is the vacuum step of a blank, which is the same stack with a layer of HfO₂, less this stack's.", "check_against_measurements": "This method missed its check: for six elements, differences between mean shifts were 0.32 V off, where 0.25 was allowed and predicting no change gives 0.44. That supports a large change's direction, and not its size. The other quantities are unchecked. No measured shift was compared for Ge. Measured with Sc alone, in other stacks: −0.05 V for a whole film of its oxide, with fixed charge taken out (Adachi et al., ECS Transactions 11(4), 157, 2007).", "limits": "There is no silicon channel, gate metal or fixed charge, and the layer was put at the interface by hand. The potentials have no explicit long-range electrostatics. PET-MAD's energies favour large dipoles more than r²SCAN's do, so it probably exaggerates differences between layers. The slab's free faces can set its gap. The melt's height is fixed by an assumed volume for each oxide, which the added thickness mostly repeats.", "note": "This is one small glass. Its step scatters from glass to glass by 0.6 to 1.2 V, depending on the layer, so only the mean of many is a prediction. A state's shares are as the DFT code divides it among the atoms, and another division would give other shares.", "zero_of_the_shifts": "The blank only adds HfO₂ to HfO₂, which should shift nothing, yet its vacuum step lies 0.26 ± 0.05 V from that of the stack with no layer, for an unknown cause. So the zero of these shifts is unsure by about that much, and those from the blank were mostly more negative than the measured ones. This layer's mean shift is negative from the blank and positive from the stack with no layer, so the calculation doesn't show which way it moves a threshold.", "threshold_shift_of_all_cells_V": {"mean": -0.176, "standard_error": 0.079, "cells": 125, "mean_from_the_stack_with_no_layer": 0.093}, "r2SCAN": {"vacuum_step_hafnia_less_silica_eV": -1.478, "slab_gap_eV": 3.77, "highest_filled_state_shares": {"Si": 0.01, "O": 0.96, "Hf": 0.03, "Ge": 0.0, "Sc": 0.0}, "lowest_empty_state_shares": {"Si": 0.0, "O": 0.49, "Hf": 0.27, "Ge": 0.23, "Sc": 0.0}, "threshold_shift_V": -0.138, "largest_force_left_eV_per_angstrom": 0.11, "dopants": {"Ge": {"effective_coordination_number": 4.37, "oxygen_bond_angstrom": 1.783, "share_of_its_oxygens_on_Si": 0.39, "share_of_its_oxygens_on_Hf": 0.61}, "Sc": {"effective_coordination_number": 3.82, "oxygen_bond_angstrom": 2.016, "share_of_its_oxygens_on_Si": 0.56, "share_of_its_oxygens_on_Hf": 0.44}}, "Si_O_Si_bridges": 40, "oxygens_on_one_Si": 17, "O_O_bonds": 0}, "structure_from_the_learned_potentials": {"cell_angstrom": [10.5, 10.5, 29.0], "elements": "Si O Si O O O O O O Si O O O O Si Si O Si O Si O O O O Si O Si Si O O Si O O Si Si Si O O O Si O Si O O O Si Si Si Si O O O O O O O O O O O Si Si O O Si O O Si O O O O Hf O O O O O O O O O O O Hf Hf Hf O Hf O O O O O Hf Hf O O Hf O Hf O O O Hf O O O O Hf Hf O O Hf O O O O Hf Hf O O Hf Hf O O Hf O O Hf O O O Hf Hf O O O Hf O Hf O Hf O O O O Ge Ge Sc Ge O O O Ge Sc O Ge O O Ge O O O O O O", "tags": "11101010110010101110000110000110000010011010110111100110111000100001110011112122211211121222111221212222121122212221211121121112211112211221222211111111111111111111111", "positions_angstrom": [[9.052, 0.782, 16.626], [10.232, 0.741, 10.277], [3.196, 8.192, 11.865], [9.895, 1.526, 6.279], [1.45, 2.151, 10.928], [2.95, 8.216, 5.557], [4.274, 7.128, 12.468], [3.954, 6.67, 8.982], [8.672, 4.84, 12.732], [0.261, 1.277, 11.751], [7.539, 0.433, 5.511], [5.524, 9.154, 5.482], [1.739, 7.506, 11.806], [8.316, 4.594, 7.923], [7.011, 8.774, 10.849], [4.426, 3.384, 8.805], [5.761, 0.212, 14.889], [7.272, 4.343, 9.151], [1.5, 9.51, 15.154], [0.412, 2.685, 6.822], [1.203, 8.597, 7.468], [1.874, 0.763, 8.447], [1.94, 2.366, 6.406], [7.667, 5.496, 10.235], [8.342, 6.148, 11.583], [10.326, 4.081, 6.257], [7.068, 9.426, 5.952], [8.041, 10.284, 8.552], [0.317, 2.795, 8.451], [5.953, 8.107, 9.813], [2.007, 10.254, 13.804], [9.375, 7.399, 7.503], [2.1, 6.208, 7.052], [9.219, 7.242, 5.885], [4.06, 9.236, 6.212], [2.875, 1.327, 7.257], [9.627, 2.083, 12.567], [3.12, 4.274, 8.477], [8.546, 5.795, 5.56], [8.931, 7.132, 16.041], [6.212, 9.068, 12.3], [1.636, 7.568, 6.279], [8.218, 7.776, 11.194], [5.764, 4.244, 8.452], [7.267, 2.993, 10.083], [6.042, 2.738, 11.14], [8.265, 1.59, 6.388], [4.467, 8.173, 9.197], [0.723, 6.94, 10.666], [4.609, 2.96, 10.353], [7.592, 10.078, 10.086], [0.289, 7.352, 5.352], [3.415, 0.221, 6.213], [10.092, 6.167, 11.536], [3.555, 8.809, 10.402], [9.588, 9.929, 8.216], [7.794, 5.825, 16.206], [6.028, 1.299, 11.803], [2.236, 5.007, 13.77], [7.849, 1.303, 7.966], [10.303, 8.498, 8.266], [2.657, 5.803, 8.526], [1.498, 5.952, 9.651], [7.112, 9.356, 7.584], [8.732, 4.411, 6.379], [4.313, 8.902, 7.763], [8.168, 8.371, 5.351], [0.875, 1.62, 9.446], [3.187, 9.446, 12.922], [0.088, 8.127, 9.8], [4.19, 2.051, 7.902], [7.878, 3.098, 5.886], [6.292, 9.368, 16.393], [7.517, 5.814, 19.95], [5.955, 4.704, 17.557], [3.904, 8.34, 19.71], [0.71, 4.348, 23.648], [4.215, 0.704, 19.987], [4.211, 4.349, 23.648], [0.71, 9.598, 23.649], [9.462, 1.939, 21.639], [4.606, 5.837, 19.689], [0.26, 8.394, 19.764], [7.711, 9.596, 23.648], [9.248, 6.91, 19.402], [8.022, 3.864, 17.226], [5.78, 7.872, 19.454], [4.212, 9.597, 23.648], [3.71, 4.549, 17.866], [5.962, 9.914, 21.829], [5.959, 1.941, 21.639], [9.462, 9.914, 21.828], [8.028, 8.444, 15.818], [7.29, 2.99, 18.909], [3.799, 4.336, 14.65], [2.46, 8.447, 23.219], [4.208, 7.157, 23.586], [9.943, 6.662, 14.886], [9.462, 3.197, 23.221], [3.272, 3.323, 16.348], [4.212, 5.782, 22.118], [7.713, 4.348, 23.649], [7.714, 7.156, 23.589], [4.212, 1.907, 23.595], [2.129, 7.56, 19.414], [2.461, 4.666, 21.83], [5.827, 5.057, 14.662], [1.911, 8.461, 17.723], [9.462, 4.661, 21.826], [5.962, 3.197, 23.222], [9.462, 8.446, 23.22], [5.889, 9.666, 18.486], [0.711, 7.155, 23.593], [4.213, 0.535, 22.123], [2.455, 7.193, 21.635], [4.385, 3.23, 19.307], [0.712, 1.906, 23.594], [4.71, 2.57, 14.294], [6.036, 4.323, 19.694], [4.193, 1.404, 15.942], [2.463, 1.944, 21.64], [1.783, 3.354, 18.788], [9.53, 10.012, 19.442], [2.461, 3.199, 23.223], [0.8, 0.605, 19.978], [5.692, 7.685, 14.951], [2.478, 1.532, 19.404], [5.962, 4.665, 21.83], [5.962, 7.19, 21.637], [6.073, 1.063, 19.084], [5.941, 7.426, 17.468], [2.481, 0.848, 17.445], [8.037, 8.456, 19.531], [7.712, 0.532, 22.121], [0.711, 5.784, 22.119], [2.085, 5.8, 18.075], [9.621, 7.212, 17.505], [7.711, 1.906, 23.591], [0.713, 0.534, 22.122], [4.109, 5.765, 16.213], [7.714, 5.781, 22.119], [9.464, 7.19, 21.637], [5.961, 8.447, 23.218], [2.462, 9.918, 21.831], [0.851, 0.125, 12.734], [6.058, 3.887, 12.295], [7.851, 0.545, 20.005], [9.379, 2.432, 14.291], [7.115, 4.471, 13.548], [4.904, 0.673, 13.224], [0.764, 4.73, 18.661], [10.028, 10.421, 17.579], [9.19, 2.367, 16.99], [6.993, 6.363, 12.77], [5.807, 7.575, 13.214], [0.246, 5.314, 13.704], [2.918, 0.985, 14.238], [5.905, 6.16, 16.19], [4.089, 9.759, 16.312], [9.578, 4.729, 18.261], [2.388, 9.694, 16.691], [0.013, 3.643, 14.711], [7.565, 0.331, 17.033], [9.402, 0.831, 15.024], [5.436, 1.746, 17.361], [7.796, 3.246, 14.744], [0.616, 5.873, 20.017]]}, "structure_after_r2SCAN": {"cell_angstrom": [10.5, 10.5, 29.0], "elements": "Si O Si O O O O O O Si O O O O Si Si O Si O Si O O O O Si O Si Si O O Si O O Si Si Si O O O Si O Si O O O Si Si Si Si O O O O O O O O O O O Si Si O O Si O O Si O O O O Hf O O O O O O O O O O O Hf Hf Hf O Hf O O O O O Hf Hf O O Hf O Hf O O O Hf O O O O Hf Hf O O Hf O O O O Hf Hf O O Hf Hf O O Hf O O Hf O O O Hf Hf O O O Hf O Hf O Hf O O O O Ge Ge Sc Ge O O O Ge Sc O Ge O O Ge O O O O O O", "tags": "11101010110010101110000110000110000010011010110111100110111000100001110011112122211211121222111221212222121122212221211121121112211112211221222211111111111111111111111", "positions_angstrom": [[8.854, 0.771, 16.424], [10.13, 0.828, 10.202], [3.108, 8.203, 11.781], [9.895, 1.526, 6.279], [1.437, 2.106, 10.915], [2.95, 8.216, 5.557], [4.189, 7.131, 12.336], [3.954, 6.67, 8.982], [8.576, 4.867, 12.692], [0.164, 1.312, 11.682], [7.539, 0.433, 5.511], [5.524, 9.154, 5.482], [1.661, 7.512, 11.767], [8.316, 4.594, 7.923], [6.989, 8.788, 10.832], [4.426, 3.384, 8.805], [5.501, 0.226, 14.698], [7.265, 4.344, 9.136], [1.3, 9.481, 14.959], [0.412, 2.685, 6.822], [1.203, 8.597, 7.468], [1.874, 0.763, 8.447], [1.94, 2.366, 6.406], [7.606, 5.523, 10.2], [8.287, 6.158, 11.543], [10.326, 4.081, 6.257], [7.068, 9.426, 5.952], [8.041, 10.284, 8.552], [0.317, 2.795, 8.451], [5.938, 8.114, 9.796], [1.827, 10.243, 13.641], [9.375, 7.399, 7.503], [2.1, 6.208, 7.052], [9.219, 7.242, 5.885], [4.06, 9.236, 6.212], [2.875, 1.327, 7.257], [9.611, 2.216, 12.496], [3.12, 4.274, 8.477], [8.546, 5.795, 5.56], [8.672, 7.177, 15.801], [6.148, 9.077, 12.245], [1.636, 7.568, 6.279], [8.186, 7.786, 11.201], [5.764, 4.244, 8.452], [7.284, 2.989, 10.054], [6.052, 2.715, 11.092], [8.265, 1.59, 6.388], [4.456, 8.174, 9.184], [0.675, 6.912, 10.632], [4.602, 2.919, 10.334], [7.586, 10.084, 10.081], [0.289, 7.352, 5.352], [3.415, 0.221, 6.213], [10.029, 6.13, 11.463], [3.496, 8.834, 10.334], [9.588, 9.929, 8.216], [7.548, 5.865, 15.974], [6.037, 1.276, 11.747], [2.059, 5.004, 13.52], [7.849, 1.303, 7.966], [10.303, 8.498, 8.266], [2.657, 5.803, 8.526], [1.48, 5.942, 9.631], [7.112, 9.356, 7.584], [8.732, 4.411, 6.379], [4.313, 8.902, 7.763], [8.168, 8.371, 5.351], [0.863, 1.619, 9.425], [3.066, 9.473, 12.809], [0.052, 8.123, 9.796], [4.19, 2.051, 7.902], [7.878, 3.098, 5.886], [6.043, 9.401, 16.195], [7.219, 5.857, 19.704], [5.708, 4.745, 17.33], [3.596, 8.362, 19.469], [0.392, 4.387, 23.383], [3.885, 0.735, 19.74], [3.893, 4.387, 23.383], [0.393, 9.636, 23.384], [9.145, 1.978, 21.374], [4.249, 5.823, 19.43], [-0.041, 8.431, 19.526], [7.393, 9.635, 23.383], [8.944, 6.948, 19.149], [7.751, 3.846, 16.965], [5.488, 7.969, 19.233], [3.894, 9.636, 23.383], [3.404, 4.6, 17.649], [5.644, 9.953, 21.564], [5.642, 1.98, 21.374], [9.144, 9.952, 21.563], [7.761, 8.473, 15.537], [7.013, 3.032, 18.694], [3.594, 4.351, 14.443], [2.142, 8.485, 22.954], [3.89, 7.195, 23.321], [9.722, 6.723, 14.68], [9.144, 3.236, 22.956], [3.041, 3.345, 16.129], [3.894, 5.82, 21.853], [7.395, 4.386, 23.384], [7.396, 7.194, 23.324], [3.895, 1.946, 23.33], [1.819, 7.585, 19.168], [2.143, 4.705, 21.565], [5.603, 5.068, 14.508], [1.632, 8.484, 17.49], [9.144, 4.7, 21.561], [5.644, 3.235, 22.957], [9.144, 8.485, 22.955], [5.6, 9.742, 18.283], [0.393, 7.194, 23.328], [3.895, 0.574, 21.858], [2.138, 7.231, 21.37], [4.143, 3.202, 19.023], [0.394, 1.945, 23.329], [4.481, 2.588, 14.067], [5.755, 4.373, 19.432], [3.945, 1.438, 15.744], [2.145, 1.983, 21.375], [1.525, 3.431, 18.547], [9.224, 10.051, 19.184], [2.143, 3.237, 22.958], [0.488, 0.661, 19.727], [5.422, 7.698, 14.818], [2.167, 1.587, 19.162], [5.645, 4.703, 21.565], [5.644, 7.229, 21.372], [5.758, 1.156, 18.871], [5.704, 7.46, 17.292], [2.21, 0.895, 17.214], [7.749, 8.502, 19.286], [7.395, 0.57, 21.856], [0.393, 5.822, 21.854], [1.763, 5.845, 17.781], [9.344, 7.281, 17.272], [7.394, 1.944, 23.326], [0.395, 0.573, 21.857], [3.845, 5.798, 16.024], [7.396, 5.82, 21.854], [9.147, 7.228, 21.372], [5.643, 8.486, 22.953], [2.145, 9.957, 21.566], [0.66, 0.059, 12.579], [6.019, 3.886, 12.206], [7.534, 0.589, 19.756], [9.267, 2.505, 14.214], [6.982, 4.549, 13.476], [4.711, 0.748, 13.036], [0.46, 4.776, 18.369], [9.852, 10.403, 17.341], [8.95, 2.346, 16.84], [6.894, 6.373, 12.72], [5.697, 7.592, 13.111], [0.089, 5.338, 13.596], [2.661, 1.024, 14.07], [5.65, 6.184, 16.023], [3.846, 9.803, 16.155], [9.278, 4.767, 17.977], [2.139, 9.73, 16.497], [-0.151, 3.725, 14.722], [7.384, 0.282, 16.831], [9.22, 0.868, 14.83], [5.281, 1.778, 17.078], [7.648, 3.303, 14.662], [0.307, 5.891, 19.75]]}, "run_times": ["melt and quench of 2 cells with the learned potential PET-MAD, 64 runs (167 atoms): 2,068 to 11,118 s each on 4 vCPUs (AMD EPYC, Intel Xeon).", "r²SCAN relaxation, 128 runs (167 atoms): 99 to 1,210 s each on 16 vCPUs (AMD EPYC, Intel Xeon).", "HSE06 single point, 4 runs (167 atoms): 429 to 736 s each on 16 vCPUs (AMD EPYC)."]}